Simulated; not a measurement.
{"formula": "TiTaMo6", "space_group": "Amm2", "property": "relaxed structure and formation energy", "method": {"name": "r²SCAN", "program": "dft", "known_error": "On alloys and other crystals with few anions or none in our tests, it missed measured formation enthalpies by 0.05 eV per atom and volumes by 1.5% on average. Its competing phases and elements may have used any of our builds. Put on one zero, their energies agreed within 0.13 meV per atom in nine of ten, but about one magnetic run in fifty ended in another state."}, "notes": ["A learned potential took the relaxation's first steps, and DFT finished it. No distortion of lower symmetry was looked for, except any that an order of spins or orbitals brings, so the crystal may be unstable against one.", "The values with spin–orbit coupling rest on a further run, with no atom moved. All the others leave it out.", "The hull is built from a list of measured and predicted phases of these elements, in the same method. Most of those were relaxed by a learned potential and then loosely by DFT, which in a few left the potential's cell as it was.", "In our tests the cohesive energies of 22 transition metals missed by 0.4 eV per atom on average, and a compound carries its elements' errors in proportion.", "The states at the Fermi level are averaged over about 0.1 eV.", "A label such as Mo1 counts that element's sites, in the structure's order.", "The formation energy is relative to ω-Ti (lower in r²SCAN than its usual form), bcc Ta and bcc Mo."], "values": {"formation_energy_eV_per_atom": -0.12, "energy_above_hull_meV_per_atom": 34, "cohesive_energy_eV_per_atom": 5.92, "band_gap_eV": 0.0, "states_at_fermi_level_per_eV_per_atom": 0.55, "unenhanced_sommerfeld_coefficient_mJ_per_K2_per_mol_of_atoms": 1.29, "density_g_per_cm3": 10.53, "volume_Å3_per_atom": 15.86, "magnetic_order": "none", "formation_energy_with_spin_orbit_eV_per_atom": -0.121, "band_gap_with_spin_orbit_eV": 0.0, "states_at_fermi_level_with_spin_orbit_per_eV_per_atom": 0.55, "dimensions_of_bonding": 3, "is_polar": true, "nearest_neighbours_Å": {"Mo–Mo": 2.73, "Ta–Mo": 2.73, "Ti–Mo": 2.74}, "neighbours": {"Ti": "12 Mo (8 at 2.74 to 2.75 and 4 at 3.16 to 3.17 Å) and 2 Ta at 3.14 Å", "Ta": "12 Mo (8 at 2.73 to 2.76 and 4 at 3.17 Å) and 2 Ti at 3.14 Å", "Mo1": "10 Mo (4 at 2.73, 4 at 2.74 and 2 at 3.19 Å), 2 Ti at 3.17 Å and 2 Ta at 3.17 Å", "Mo2": "10 Mo (6 at 2.73, 2 at 2.75 and 2 at 3.19 Å), 2 Ti at 3.16 Å and 2 Ta at 3.17 Å", "Mo3": "10 Mo (4 at 2.73 to 2.74 and 6 at 3.12 to 3.21 Å), 2 Ti at 2.74 and 2.75 Å and 2 Ta at 2.76 Å", "Mo4": "10 Mo (4 at 2.73 to 2.75 and 6 at 3.14 to 3.19 Å), 2 Ta at 2.73 and 2.75 Å and 2 Ti at 2.75 Å"}, "lowest_mixture_of_other_formulas": [{"formula": "TiMo4", "space_group": "R-3m", "share_of_atoms": 0.625, "formation_energy_eV_per_atom": -0.137, "structure_is_from": "OQMD"}, {"formula": "TaMo2", "space_group": "I4/mmm", "share_of_atoms": 0.375, "formation_energy_eV_per_atom": -0.182, "structure_is_from": "OQMD"}], "energy_above_that_mixture_meV_per_atom": 34}, "structure": {"cell": {"a": 4.477, "b": 6.334, "c": 8.947}, "sites": [["Ti", "2a", 0, 0, 0], ["Ta", "2b", 0.5, 0, 0.2461], ["Mo", "2a", 0, 0, 0.4976], ["Mo", "2b", 0.5, 0, 0.7511], ["Mo", "4d", 0, 0.2465, 0.749], ["Mo", "4e", 0.5, 0.2479, 0.4983]], "relaxed_in": "r²SCAN", "before_relaxation": {"source": "a calculated one from the Alexandria database", "space_group": "Amm2", "cell": {"a": 4.493, "b": 6.365, "c": 8.98}, "sites": [["Ti", "2a", 0, 0, 0], ["Ta", "2b", 0.5, 0, 0.2467], ["Mo", "2a", 0, 0, 0.4982], ["Mo", "2b", 0.5, 0, 0.751], ["Mo", "4d", 0, 0.2467, 0.7492], ["Mo", "4e", 0.5, 0.2483, 0.4987]]}}, "notes_on_the_results": {"notes": ["Another structure of this formula, one from OQMD in space group P4/mmm, lies 3 meV per atom above the crystal, which counts as a tie, and has nearly the same volume.", "No lower state came from starting with parallel spins."]}, "run_times": {"relaxation_and_ground_state": ["The learned potential PET-MAD, first guess at the structure, which DFT may not use (8 atoms): 10 s on 4 vCPUs (AMD EPYC).", "r²SCAN single point, 5 runs (8 atoms): from 21 s (240 k-points, light settings) to 48 s (672 k-points) on 4 vCPUs (Intel Xeon), summing to 2.4 min.", "r²SCAN relaxation, 2 runs (8 atoms): 14 s (288 k-points, 7 steps) and 25 s (672 k-points, 5 steps) on 16 vCPUs (Intel Xeon).", "r²SCAN single point with band energies (8 atoms, 360 k-points, bands at 283 k-points): 24 s on 16 vCPUs (Intel Xeon).", "r²SCAN single point with density of states (8 atoms, 216 k-points, 1,728-point k-mesh for the density of states): 11 s on 16 vCPUs (Intel Xeon).", "r²SCAN+SOC single point with density of states (8 atoms, 216 k-points, 1,728-point k-mesh for the density of states): 49 s on 16 vCPUs (Intel Xeon).", "Together these used 43 vCPU-minutes."]}}